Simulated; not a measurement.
{"formula": "BaCaGaF7", "space_group": "P2/c", "property": "surface energy and band edges", "of": {"face": "(0 0 1)", "termination": "3 F, with Ba at 0.14 Å beneath it as cut"}, "method": {"name": "r²SCAN on a slab, with HSE06 for the band edges that are marked so", "program": "dft", "known_error": "In our tests on ten faces, ionisation energies were on average 0.4 eV off in HSE06 and 0.8 in r²SCAN, and up to 1.1 and 1.7 too low (MgO), and seven faces' affinities 0.3 and 0.4 eV off on average, and up to 0.9 and 1.2; the surface energy is untested."}, "notes": ["The cut breaks 20.5 Ba–F (2.80 to 2.99 Å) bonds per nm², for the two new faces together.", "The slab is bare and stoichiometric. A learned potential (PET-OMat) chose its cut and starting positions, from which r²SCAN relaxed it, with its middle held. A reconstruction may have been missed.", "The remaining notes are on the crystal's structure and ground state.", "The gap of a halide in r²SCAN is typically 25 to 35% too narrow, by our tests."], "caution": "Some of these results are doubtful; see the notes after them.", "values": {"surface_energy_J_per_m2": 0.34, "ionisation_energy_eV": 7.72, "electron_affinity_eV": 0.6, "ionisation_energy_hse06_eV": 8.79, "electron_affinity_hse06_eV": 0.26, "tensile_surface_stress_averaged_over_directions_N_per_m": 0.8, "outer_atoms_move_out_from_slab_middle_A": {"F": -0.03}}, "structure": {"cell": {"a": 5.4, "b": 5.417, "c": 19.563, "beta": 103.68}, "sites": [["Ba", "4g", 0.1806, 0.2389, 0.4318], ["Ca", "2e", 0, 0.676, 0.25], ["Ca", "2f", 0.5, 0.2061, 0.25], ["Ga", "4g", 0.3203, 0.2268, 0.6193], ["F", "4g", 0.004, 0.2834, 0.942], ["F", "4g", 0.1525, 0.0255, 0.6773], ["F", "4g", 0.2325, 0.3688, 0.309], ["F", "4g", 0.2537, 0.4936, 0.6751], ["F", "4g", 0.3405, 0.0562, 0.064], ["F", "4g", 0.3756, 0.1317, 0.8163], ["F", "4g", 0.4699, 0.4102, 0.5611]], "relaxed_in": "r²SCAN", "starting_structure": "a calculated one from the Materials Project", "slab": {"atoms": 80, "thickness_A": 38.0, "surface_cell": {"a": 5.4, "b": 5.42, "gamma": 90.0}}}, "ground_state": {"method": "r²SCAN", "program": "dft", "energy_above_hull_meV_per_atom": 0, "magnetic_order": "none"}, "notes_on_the_results": {"notes": ["The gap is wider than any in our tests, so the band edges may be off by more than in those."]}, "run_times": {"this_property": ["The learned potential PET-OMat, first guess at the structure, which DFT may not use (40 atoms): 20 s on 4 vCPUs (AMD EPYC).", "The learned potential PET-OMat, screening and relaxations of candidate slabs, 3 runs (at most 128 atoms): from 2.5 min (1 face) to 19 min (14 faces) on 16 vCPUs (AMD EPYC), summing to 25 min.", "r²SCAN relaxation in a fixed cell (40 atoms, 9 k-points, cell with vacuum, 6 steps): 54 s on 4 vCPUs (Intel Xeon 6975P-C).", "r²SCAN relaxation in a fixed cell, 5 runs (cell with vacuum): from 30 s (80 atoms, 9 k-points, 2 steps) to 3.1 min (200 atoms, 3 k-points, 7 steps) on 16 vCPUs, summing to 7.0 min.", "r²SCAN single point, 3 runs (40 atoms): from 24 s (21 k-points) to 85 s (32 k-points) on 4 vCPUs, summing to 2.5 min.", "r²SCAN single point, 9 runs: from 14 s (40 atoms, 9 k-points, cell with vacuum) to 2.3 min (200 atoms, 3 k-points, cell with vacuum) on 16 vCPUs, summing to 9.1 min.", "r²SCAN single point with band energies, 3 runs (cell with vacuum): from 2.5 min (80 atoms, 16 k-points, bands at 38 k-points) to 6.6 min (200 atoms, 3 k-points, bands at 11 k-points) on 16 vCPUs (Intel Xeon), summing to 12 min.", "r²SCAN single point with band energies, 2 runs (40 atoms, bands at 1 k-point): 24 s (12 k-points) and 36 s (18 k-points) on 4 vCPUs (Intel Xeon).", "HSE06 single point, 4 runs: from 49 s (40 atoms, 12 k-points) to 5.3 min (120 atoms, 2 k-points, cell with vacuum) on 16 vCPUs (Intel Xeon), summing to 11 min.", "Together these used 17 vCPU-hours.", "These runs were for 3 cuts of its faces together."]}}